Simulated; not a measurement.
{"formula": "Ag3Au8In2", "space_group": "Cmmm", "property": "relaxed structure and formation energy", "method": {"name": "r²SCAN", "program": "dft", "known_error": "On alloys and other crystals with few anions or none in our tests, it missed measured formation enthalpies by 0.05 eV per atom and volumes by 1.5% on average. Its competing phases and elements may have used any of our builds. Put on one zero, their energies agreed within 0.13 meV per atom in nine of ten, but about one magnetic run in fifty ended in another state."}, "notes": ["A learned potential took the relaxation's first steps, and DFT finished it. No distortion of lower symmetry was looked for, except any that an order of spins or orbitals brings, so the crystal may be unstable against one.", "The values with spin–orbit coupling rest on a further run, with no atom moved. All the others leave it out.", "The hull is built from a list of measured and predicted phases of these elements, in the same method. Most of those were relaxed by a learned potential and then loosely by DFT, which in a few left the potential's cell as it was.", "In our tests the cohesive energies of 22 transition metals missed by 0.4 eV per atom on average, and a compound carries its elements' errors in proportion.", "The states at the Fermi level are averaged over about 0.1 eV.", "A label such as Ag1 counts that element's sites, in the structure's order.", "The formation energy is relative to fcc Ag, fcc Au and tetragonal In.", "Our list of phases has no other structure of this formula, so none was compared."], "structure": {"cell": {"a": 7.825, "b": 16.966, "c": 3.926}, "sites": [["Ag", "2a", 0, 0, 0], ["Ag", "4h", 0.2795, 0, 0.5], ["Au", "4j", 0, 0.1251, 0.5], ["Au", "4j", 0, 0.3679, 0.5], ["Au", "8p", 0.2461, 0.3739, 0], ["In", "4i", 0, 0.2474, 0]], "relaxed_in": "r²SCAN", "before_relaxation": {"source": "a calculated one from the Alexandria database", "space_group": "Cmmm", "cell": {"a": 7.965, "b": 17.174, "c": 3.947}, "sites": [["Ag", "2a", 0, 0, 0], ["Ag", "4h", 0.2807, 0, 0.5], ["Au", "4j", 0, 0.1246, 0.5], ["Au", "4j", 0, 0.3679, 0.5], ["Au", "8p", 0.246, 0.3744, 0], ["In", "4i", 0, 0.2471, 0]]}}, "values": {"formation_energy_eV_per_atom": -0.08, "energy_above_hull_meV_per_atom": 52, "cohesive_energy_eV_per_atom": 3.22, "band_gap_eV": 0.0, "states_at_fermi_level_per_eV_per_atom": 0.29, "unenhanced_sommerfeld_coefficient_mJ_per_K2_per_mol_of_atoms": 0.69, "density_g_per_cm3": 13.57, "volume_Å3_per_atom": 20.05, "magnetic_order": "none", "formation_energy_with_spin_orbit_eV_per_atom": -0.084, "band_gap_with_spin_orbit_eV": 0.0, "states_at_fermi_level_with_spin_orbit_per_eV_per_atom": 0.28, "dimensions_of_bonding": 3, "is_polar": false, "nearest_neighbours_Å": {"Au–Au": 2.75, "Ag–Au": 2.83, "Au–In": 2.83}, "neighbours": {"Ag1": "8 Au (4 at 2.89 and 4 at 2.92 Å) and 4 Ag at 2.94 Å [cuboctahedron]", "Ag2": "8 Au (2 at 2.83, 4 at 2.91 and 2 at 3.05 Å) and 3 Ag (2 at 2.94 and 1 at 3.45 Å)", "Au1": "4 Au at 2.79 Å, 2 In at 2.86 Å and 4 Ag (2 at 2.89 and 2 at 3.05 Å)", "Au2": "4 Au at 2.75 Å, 2 Ag at 2.83 Å and 2 In at 2.83 Å", "Au3": "4 Au (2 at 2.75 and 2 at 2.79 Å), 2 In at 2.86 and 2.88 Å and 3 Ag (2 at 2.91 and 1 at 2.92 Å)", "In": "8 Au (2 at 2.83, 4 at 2.86 and 2 at 2.88 Å)"}, "shortest_distances_of_other_pairs_Å": {"In–In": 3.91}, "lowest_mixture_of_other_formulas": [{"formula": "Ag2Au3", "space_group": "P4/m", "share_of_atoms": 0.385, "formation_energy_eV_per_atom": -0.071, "structure_is_from": "OQMD"}, {"formula": "AgAu3", "space_group": "Pm-3m", "share_of_atoms": 0.308, "formation_energy_eV_per_atom": -0.06, "structure_is_from": "the Materials Project"}, {"formula": "AuIn", "space_group": "Cmcm", "share_of_atoms": 0.308, "formation_energy_eV_per_atom": -0.28, "structure_is_from": "our own calculations"}], "energy_above_that_mixture_meV_per_atom": 52}, "notes_on_the_results": {"notes": ["No lower state came from starting with parallel spins."]}, "run_times": {"relaxation_and_ground_state": ["The learned potential PET-MAD, first guess at the structure, which DFT may not use (13 atoms): 16 s on 4 vCPUs (AMD EPYC).", "r²SCAN single point, 2 runs (13 atoms): 20 s (32 k-points, spin-polarised) and 25 s (168 k-points, light settings) on 4 vCPUs (Intel Xeon).", "r²SCAN single point, 3 runs (13 atoms): from 8 s to 13 s (both of those: 168 k-points, spin-polarised, light settings) on 16 vCPUs, summing to 29 s.", "r²SCAN relaxation, 2 runs (13 atoms): 18 s (360 k-points, 6 steps) and 23 s (168 k-points, 7 steps) on 16 vCPUs.", "r²SCAN single point with band energies (13 atoms, 192 k-points, bands at 156 k-points): 27 s on 16 vCPUs (Intel Xeon).", "r²SCAN single point with density of states (13 atoms, 72 k-points, 576-point k-mesh for the density of states): 11 s on 16 vCPUs (AMD EPYC).", "r²SCAN+SOC single point with density of states (13 atoms, 72 k-points, 576-point k-mesh for the density of states): 26 s on 16 vCPUs (AMD EPYC).", "Together these used 40 vCPU-minutes."]}}